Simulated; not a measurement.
{"formula": "Tl2MnF5·H2O", "space_group": "Cmcm", "property": "lattice thermal conductivity", "of": {"temperature_K": 600}, "method": {"name": "the phonons' Boltzmann equation with three-phonon, four-phonon and isotope scattering but none by spins, and wave-like tunnelling between branches, on forces from r²SCAN+U+rVV10", "program": "The DFT code, phono3py 4.13 and FourPhonon 1.3, with our own scripts for the force constants", "known_error": "In our tests near 300 K, some in PBEsol, crystals that were too anharmonic for this method or had imaginary modes came out at 0.3 to 4 times the measured value."}, "notes": ["The crystal is taken as perfectly ordered, and any mixing of its elements on one kind of site, as in a solid solution, would usually lower the conductivity, and greatly if their masses differ widely.", "The forces are those of the antiferromagnetic state that was calculated, at 0 K. Heat that the spins carry is left out, and so is their scattering of phonons. That scattering would lower the lattice's part, above all where the spins are disordered. In our test at 300 K, MnF₂, MnO and MnTe, and NiO and Fe₂O₃ with a U, came out at 0.7 to 1.4 times their measured conductivities, but Cr₂O₃ at 3.4 times.", "Wavevectors q are in the reciprocal axes of the conventional cell.", "The vibrations are calculated without spin–orbit coupling, which can shift them with such heavy atoms.", "The remaining notes are on the crystal's structure and ground state.", "In our tests on five chlorides and bromides, the gap in r²SCAN with a U was up to 1.5 eV too narrow. We have tested no fluoride, whose gap may be several eV too narrow.", "r²SCAN+U+rVV10 can choose the wrong magnetic order, or give one to a crystal that really has none."], "caution": "Some of these results are doubtful; see the notes after them.", "structure": {"cell": {"a": 9.336, "b": 7.719, "c": 8.394}, "sites": [["Tl", "8g", 0.2112, 0.293, 0.25], ["Mn", "4a", 0, 0, 0], ["O", "4c", 0, 0.5426, 0.25], ["H", "8f", 0, 0.3816, 0.6565], ["F", "4c", 0, -0.0048, 0.25], ["F", "8e", 0.1988, 0, 0], ["F", "8f", 0, 0.243, 0.005]], "relaxed_in": "r²SCAN+U+rVV10 (U = 1.7 eV on Mn)", "starting_structure": "a calculated one from the Materials Project"}, "values": {"conductivity_W_per_m_K": null}, "ground_state": {"method": "r²SCAN+U+rVV10", "program": "dft", "energy_above_hull_meV_per_atom": 0, "magnetic_order": "antiferromagnetic"}, "notes_on_the_results": {"notes": ["The conductivity isn't settled, since in displacements as large as thermal motion's at 600 K the cubic forces are 33.4% of the harmonic ones, and we trust force constants of the lattice at rest only up to 30%. The fitted force constants give no imaginary phonon.", "Its phonons' widths are on average 27.5% of their frequencies, counting none as over 100%, where we trust this perturbation theory only up to 8%. Without four-phonon scattering, whose calculated rates are unsure once they are so high, the mean width would be 10.3%. The solution itself came to 0.97 W/(m K), as a mean over directions. That and the figures below may be far off, and count as no values. In our tests, crystals that were too anharmonic mostly came out at 0.4 to 0.9 times their measured conductivities, but CuI at 4 times. The force constants were fitted to the forces in 64 randomly displaced supercells, with Born charges found by perturbation theory with PBEsol+U, on the crystal as relaxed in that, with a U of 3.9 eV on Mn.", "By direction, the solution came to 0.49 W/(m K) along a, 0.92 along b and 1.51 along c.", "The heat capacity is 2.64 MJ/(m³ K). In displacements as large as classical thermal motion's, the cubic forces are 33% of the harmonic ones. The strongest bonds set that figure, which says little of a loosely held atom. Over all the modes, most of which carry little heat, the phonons' widths are on average 27.5% of their frequencies, and would be 10.3% without four-phonon scattering. Four-phonon collisions make 36% of the scattering of those that carry the heat.", "Half of the heat is carried by phonons below 34 cm⁻¹, and nine tenths below 294, in a spectrum that reaches 3526 and whose widest gap runs from 1635 to 3443. Half is carried by free paths of over 1.1 nm, in modes that hold 2.4% of the heat capacity. Half is carried by phonons that are faster than 1.3 km/s, and half by those that live longer than 1.2 ps. These medians follow whichever modes still carry the heat, so more scattering can raise them. Those figures are of the mean over directions. In the worst one, half of the heat is carried by modes that hold 0.58% of the heat capacity, and the carriers' velocities have a median component that way of 1.1 km/s, and their lifetimes a median of 1.8 ps. In the best, those are 2.8%, 1.3 km/s and 0.23 ps.", "By frequency, in steps of 50 cm⁻¹ from zero, the shares of the heat are 58, 9, 10, 4, 5, 5 and 6%, with 4% above 350. By branch, counted from the lowest at each wavevector, the first 6 carry 20, 15, 8, 10, 1 and 2%, and the other 60 together 44%.", "These are the 8 modes with the largest shares of the heat on this mesh of 250 wavevectors, each with its number of equivalent wavevectors, its frequency, speed and lifetime, and their joint share: branch 4 at q = (0, 0, 1/5), ×2, 28 cm⁻¹, 2.8 km/s, 5.5 ps, 4.4%; branch 1 at q = (1/5, 0, 0), ×2, 10 cm⁻¹, 1.4 km/s, 16 ps, 2.9%; branch 4 at q = (1/5, 0, 1/5), ×4, 30 cm⁻¹, 2.1 km/s, 3.0 ps, 2.2%; branch 3 at q = (1/5, 0, 0), ×2, 17 cm⁻¹, 2.2 km/s, 4.8 ps, 2.1%; branch 1 at q = (1/5, 1/5, 1/5), ×8, 15 cm⁻¹, 1.1 km/s, 5.1 ps, 2.0%; branch 2 at q = (1/5, 0, 0), ×2, 10 cm⁻¹, 1.5 km/s, 10 ps, 1.9%; branch 2 at q = (0, 0, 1/5), ×2, 14 cm⁻¹, 1.6 km/s, 6.0 ps, 1.7%; branch 1 at q = (1/5, 0, 1/5), ×4, 16 cm⁻¹, 1.5 km/s, 4.5 ps, 1.6%. The modes nearest Γ also stand for the longer waves that the mesh misses, so their shares, and those of the lowest frequencies, depend on the mesh. The four-phonon rates are sampled at random, so the lifetime and share of a mode that is scattered mostly that way can be far off.", "It would be 17% higher without four-phonon scattering, the same with one isotope of each element, and the same by relaxation times, which treat every collision as resisting the flow. Tunnelling between modes gives 80% of it, or 0.77 W/(m K), which is left out of the shares of the heat above. Our own correction for the longest sound waves, which phono3py's mesh samples poorly, gives 2% of the conductivity. In grains of 100 nm, whose walls scatter every phonon, it is 0.96 W/(m K), or 99% as much. That includes 0.77 W/(m K) of tunnelling, which was calculated again with the walls' scattering added to the modes' widths. Of the heat in those grains, tunnelling aside, half is carried below 36 cm⁻¹ and nine tenths below 299, and the lowest three branches carry 41%. With tunnelling, the conductivity within such a grain is 0.48 W/(m K) along a, 0.91 along b and 1.50 along c. Tunnelling isn't calculated again for the mean values without four-phonon scattering and with one isotope of each element, but is held at 0.77 W/(m K).", "By the fitted force constants, the lowest optical mode at Γ is 16 cm⁻¹, with 77% of its kinetic energy on Tl and 13% on F; and the lowest mode of the waves that double the cell, at q = (0, 0, 1/2), is 17 cm⁻¹, moving the atoms mostly along a, with 83% of its kinetic energy on Tl. Under 40 cm⁻¹ the fit can be off by tens of cm⁻¹, and can hide a weak instability. A mode can be low because its atoms are heavy, so these shares needn't show which atom is held most loosely.", "At 600 K its phonons are strongly damped. Heat then also shifts their frequencies, which is left out, and can change the value by a third or more. The widths and the four-phonon share may be too high, and the conductivity too low, since the crystal has stiff bonds, with phonons up to 3526 cm⁻¹, and where such bonds swing, as in a molecular ion, this method can overstate four-phonon scattering. Hydrogen's zero-point motion is large, and its effect on the force constants is left out. In our test, r²SCAN gave LiH 1.5 times its measured conductivity, and NaH 3 times a pressed pellet's.", "A separate calculation of its harmonic spectrum, by frozen waves, found no imaginary mode at its own wavevectors."]}, "run_times": {"this_property": ["Drawing of randomly displaced supercells: 3 s on 4 vCPUs (AMD EPYC).", "r²SCAN+U+rVV10 single point, 68 runs (spin-polarised): from 15 s (88 atoms, 2 k-points) to 64 s (110 atoms, 4 k-points) on 16 vCPUs, summing to 33 min.", "PBEsol+U single point, 4 runs (22 atoms, spin-polarised): from 9 s (16 k-points, light settings) to 17 s (32 k-points) on 4 vCPUs (AMD EPYC), summing to 51 s.", "PBEsol+U search for the lowest filling of the orbitals, 2 runs (22 atoms, 8 k-points, spin-polarised, light settings): 8 to 9 s each on 4 vCPUs (AMD EPYC).", "PBEsol+U relaxation, 2 runs (22 atoms, spin-polarised): 22 s (128 k-points, 2 steps) and 27 s (32 k-points, 11 steps) on 16 vCPUs (AMD EPYC).", "PBEsol+U single point with band energies, 2 runs (22 atoms, 128 k-points, spin-polarised): 17 s (bands at 5 k-points) and 21 s (bands at 75 k-points) on 16 vCPUs (AMD EPYC).", "PBEsol+U DFPT permittivity and Born charges with their ground state (22 atoms, 60 k-points, further k-points of its own for the field's response, spin-polarised): 56 s on 16 vCPUs (AMD EPYC).", "phono3py and FourPhonon, phonon Boltzmann transport with three-phonon scattering and randomly sampled four-phonon processes, after a fit of force constants to given forces (22 atoms, 250 three-phonon q-points): 4.5 min on 16 vCPUs (AMD EPYC).", "Together these used 11 vCPU-hours."]}}